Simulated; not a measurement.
{"formula": "Ti4NbFe5", "space_group": "P4/mmm", "property": "magnetic moments under pressure", "method": {"name": "r²SCAN, from cells of slightly less and more volume with the shape and atoms relaxed, at 0 K", "program": "dft", "known_error": "In our tests of r²SCAN on three strongly magnetic metals, the net moment's fall with pressure was within 12% of the measured one in two of them, but three times too small in YFe₂, and in 29 crystals whose d ln m/d ln V was 1 or more, another meta-GGA found no magnetic order in half, and typically differed by a factor of two in the rest."}, "notes": ["The remaining notes are on the crystal's structure and ground state.", "r²SCAN puts the magnetic metals Cr, Fe and Co too low in energy beside many of their compounds, so one that has been made can seem unstable, most of all where that element is among its competing phases.", "r²SCAN can give a metal moments that are too large, or that the real one lacks, and can choose the wrong order."], "caution": "The crystal's structure or ground state is in some doubt; see the notes after the results.", "structure": {"cell": {"a": 2.954, "c": 15.028}, "sites": [["Ti", "2g", 0, 0, 0.2059], ["Ti", "2g", 0, 0, 0.402], ["Nb", "1a", 0, 0, 0], ["Fe", "1d", 0.5, 0.5, 0.5], ["Fe", "2h", 0.5, 0.5, 0.107], ["Fe", "2h", 0.5, 0.5, 0.3048]], "relaxed_in": "r²SCAN", "starting_structure": "a calculated one from the Alexandria database"}, "values": {"log_moment_slope_with_log_volume": 4.87, "hydrostatic_bulk_modulus_GPa": 187}, "ground_state": {"method": "r²SCAN", "program": "dft", "energy_above_hull_meV_per_atom": 50, "magnetic_order": "antiferromagnetic"}, "notes_on_the_results": {"notes": ["With 2% less and more volume (steps of 0.02 in ln V), and the shape and atoms relaxed, in the same magnetic order, the pressure changes by +3.92 and −3.54 GPa, which is a bulk modulus of 187 GPa. Each 1% of volume changes a by 0.33% and c by 0.34%.", "The integral of the spin density's size, which is 0.47 μB per atom, changes by −8.87% when squeezed and by +10.62% when stretched, so d ln m/d ln V is 4.87.", "The remaining notes are on the crystal's structure and ground state.", "In its magnetic order, a distortion strains the crystal by up to 0.2%, which is averaged out in the structure that is given."]}, "run_times": {"this_property": ["r²SCAN relaxation in a fixed cell, 6 runs (20 atoms, 378 k-points, spin-polarised): from 99 s (3 steps) to 5.9 min (4 steps) on 16 vCPUs, summing to 20 min."]}}